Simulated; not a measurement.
{"formula": "ZrRhPdGa", "space_group": "F-43m", "property": "Bader charges", "method": {"name": "r²SCAN, with Bader's analysis of the density", "program": "our DFT code", "known_error": "In our tests on over 100 crystals, our DFT code's and VASP's mean charges of an element differed by 0.01 e in the median, and by about 0.3 e at most, in perchlorates, where our DFT code's match a calculation with all the electrons."}, "notes": ["A Bader charge is not an oxidation state: in a salt it's usually smaller, and in an alloy it also counts how the atoms share the space.", "Our own script averages the atoms' charges, and gives any maximum of the density on a bond between two like atoms of a non-metal or metalloid to those atoms.", "Electrons between the atoms, as in an electride, count as an atom's unless the density has a maximum there."], "values": {"mean_charges_e": {"Zr": 1.73, "Rh": -1.09, "Pd": -0.85, "Ga": 0.21}, "mean_basin_volumes_Å3": {"Zr": 12.6, "Rh": 19.4, "Pd": 18.2, "Ga": 14.0}}, "structure": {"cell": {"a": 6.355}, "sites": [["Zr", "4a", 0, 0, 0], ["Rh", "4c", 0.25, 0.25, 0.25], ["Pd", "4d", 0.75, 0.75, 0.75], ["Ga", "4b", 0.5, 0.5, 0.5]], "relaxed_in": "r²SCAN", "starting_structure": "a calculated one from the Alexandria database"}, "ground_state": {"method": "r²SCAN", "program": "our DFT code", "energy_above_hull_meV_per_atom": 80, "magnetic_order": "none"}, "run_times": {"this_property": ["Our DFT code, r²SCAN single point with Bader charges (4 atoms, 15×15×15 k-mesh): 24 s on 4 vCPUs (Intel Xeon)."]}}